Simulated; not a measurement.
{"formula": "CoPd6Zn5", "space_group": "Immm", "property": "electric field gradients and quadrupole couplings", "method": {"name": "r²SCAN", "program": "our DFT code", "known_error": "These runs use our DFT code's usual PAW data, as the ground state did."}, "notes": ["The gradients are for atoms at rest. Vzz is the tensor's principal value of largest size. A coupling is the size of eQVzz/h, for the isotope's tabulated quadrupole moment Q (Stone, IAEA, INDC(NDS)-0833, 2021). A site's number counts its element's sites in the structure's order.", "The gradients are those of the magnetic state, whose order, uneven filling of the orbitals or slight distortion can give a site a gradient or an asymmetry that the structure's symmetry forbids. Where it makes a site's atoms differ, the largest is given. An NQR line leaves out the hyperfine field of that order, which would split it.", "The remaining notes are on the crystal's structure and ground state.", "r²SCAN puts the magnetic metals Cr, Fe and Co too low in energy beside many of their compounds, so one that has been made can seem unstable, most of all where that element is among its competing phases.", "r²SCAN can give a metal moments that are too large, or that the real one lacks, and can choose the wrong order."], "caution": "Some of these results are doubtful; see the notes after them.", "structure": {"cell": {"a": 4.087, "b": 6.659, "c": 12.228}, "sites": [["Co", "2a", 0, 0, 0], ["Pd", "4h", 0, 0.2422, 0.5], ["Pd", "8l", 0, 0.2536, 0.1674], ["Zn", "2d", 0.5, 0, 0.5], ["Zn", "4i", 0, 0, 0.3311], ["Zn", "4j", 0.5, 0, 0.1599]], "relaxed_in": "r²SCAN", "starting_structure": "a calculated one from the Alexandria database"}, "values": {"sites": {"Co": {"Vzz_1e21_V_per_m2": 3.29, "asymmetry": 0.45, "Vzz_axis": "along b", "isotope": "59Co", "quadrupole_coupling_size_MHz": 33.4, "highest_NQR_line_MHz": 7.0}, "Pd1": {"Vzz_1e21_V_per_m2": 3.94, "asymmetry": 0.79, "isotope": "105Pd", "quadrupole_coupling_size_MHz": 62.9, "highest_NQR_line_MHz": 17.2}, "Pd2": {"Vzz_1e21_V_per_m2": 4.89, "asymmetry": 0.26, "isotope": "105Pd", "quadrupole_coupling_size_MHz": 78.1, "highest_NQR_line_MHz": 23.1}, "Zn1": {"Vzz_1e21_V_per_m2": -2.17, "asymmetry": 0.74, "isotope": "67Zn", "quadrupole_coupling_size_MHz": 6.4, "highest_NQR_line_MHz": 1.77}, "Zn2": {"Vzz_1e21_V_per_m2": -1.48, "asymmetry": 0.01, "isotope": "67Zn", "quadrupole_coupling_size_MHz": 4.36, "highest_NQR_line_MHz": 1.31}, "Zn3": {"Vzz_1e21_V_per_m2": -0.92, "asymmetry": 0.7, "isotope": "67Zn", "quadrupole_coupling_size_MHz": 2.71, "highest_NQR_line_MHz": 0.754}}}, "ground_state": {"method": "r²SCAN", "program": "our DFT code", "energy_above_hull_meV_per_atom": 30, "magnetic_order": "ferromagnetic", "kind_of_order_is_decided_in_this_method": false}, "notes_on_the_results": {"notes": ["The gradient at Pd1 and Pd2 is what is left of large parts that cancel. In our repeats of gradients over 0.3 × 10²¹ V/m² that passed our other checks, our DFT code's and VASP's sizes differed by over a quarter at 3 of 36 sites of Pd.", "At Pd1, Pd2, Zn1, Zn2 and Zn3, a coarser mesh of k-points may change the gradient by up to a quarter, or by 0.04 × 10²¹ V/m² where it is small.", "The remaining notes are on the crystal's structure and ground state.", "The magnetic order is undecided, since the lowest states are too close to rank with confidence.", "The magnetic order is in doubt, since the runs that ranked the orders may have filled the orbitals differently."]}, "run_times": {"this_property": ["Our DFT code, r²SCAN single point with electric field gradients (12 atoms, 1,152 k-points, spin-polarised): 70 s on 16 vCPUs (Intel Xeon).", "Our DFT code, r²SCAN single point with electric field gradients on a coarser k-mesh as a check (12 atoms, 480 k-points, spin-polarised): 5.8 min on 4 vCPUs (Intel Xeon).", "Together these used 42 vCPU-minutes."]}}